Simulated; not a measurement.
{"material": "Cd(0001) on TiC(001) (rock salt structure)", "family": "metal films on conducting carbides and nitrides", "design": {"metal": "Cd(0001)", "substrate": "TiC(001)"}, "interface": "Cd(0001) on TiC(001) (rock salt structure)", "metal_structure": "hcp", "model": "A clean film on a clean face, at 0 K. It is strained to a common cell with at least six of its atoms to a layer, and never to a smaller one or a multiple of that, even where the two lattices match, so it usually meets the face at many different sites. The work of adhesion is the work to part them, or twice the metal's surface energy if that is less. The contact angle follows from it by the Young–Dupré equation.", "method": "r²SCAN+rVV10 with PAW at 450 eV, in the DFT code. The learned potential PET-MAD searched for the face's reconstruction and the film's placing, and DFT relaxed the lowest that it found, with the ceramic's lower half held and the film's outer layers rigid. There is no dipole correction. Each material's crystal and surface energy, and an insulator's band edges, were calculated once beforehand, and aren't among this design's timed runs.", "check_against_measurements": {"summary": "The work of adhesion was compared with published wetting, mostly read at second hand (Samsonov 1980, Xiao 1996, Nicholas 1998, Frage 2002, and others). Nearly all is of liquid drops, whose works were divided by 0.78, the median ratio of the liquids' measured tensions to the calculated surface energies. Only six pairs on these crystals were scored, too few for a verdict. Changes between Ag, Cu, Co and Ni on TiN were 0.89 J/m² off, against 1.68 for predicting none. The one change of substrate was 2.7 J/m² off, against a single doubtful angle for Co on ZrN, so the least change is supported only for a change of metal. On TiN and TiC, Ag, Cu, Co and Sn came out 0.5 to 1.2 J/m² too high. Pairs that reacted in the laboratory or were disputed were left out, though some are allowed here, such as Co on TiC. The angle was not scored, and the height is unchecked. Those six are all on the rock salt structure. Two that were found later, Cu on Mo₂C and Ag on Ti₂SnC, were missed by 0.1 and 0.2 J/m². The second was calculated to wet fully, so its value is just twice silver's surface energy. The other structures are unchecked, as are films of Sb, Bi and compounds.", "properties": {"work of adhesion": {"bar": "missed, with an error in a change of 1.30 J/m² where at most 0.45 was allowed, on 4 independent changes where 8 were needed", "least_change_taken_as_resolved": "1.5 J/m²"}}}, "work_of_adhesion_J_per_m2": 0.92, "work_to_part_J_per_m2": 1.14, "work_to_part_before_sides_relax_J_per_m2": 1.43, "work_to_part_by_PET_MAD_J_per_m2": 0.85, "given_back_as_sides_relax_J_per_m2": {"film": 0.28, "ceramic": 0.01}, "contact_angle_degrees": 0, "metal_surface_energy_J_per_m2": 0.46, "ceramic_surface_energy_mean_of_both_faces_J_per_m2": 2.1, "first_layer_above_highest_ceramic_atom_angstrom": 2.66, "first_layer_to_nearest_ceramic_atom": {"Cd–C": {"least_angstrom": 2.33, "mean_angstrom": 2.88, "film_atoms": 12, "film_atoms_near_the_least": 6, "near_means_within_angstrom": 0.35}, "Cd–Ti": {"least_angstrom": 3.02, "mean_angstrom": 3.17, "film_atoms": 12, "film_atoms_near_the_least": 10, "near_means_within_angstrom": 0.35}}, "in_the_top_angstrom_of_a_cell_of_the_bare_face": "1 C and 1 Ti", "area_angstrom2": 93.3, "film_principal_strains": [0.0641, -0.0423], "angle_as_laid_between_film_shortest_in_plane_bond_and_face_shortest_repeat_degrees": 14.0, "k_mesh": [3, 3, 1], "structure_relaxed_by_PET_MAD": {"cell_angstrom": [[-6.111, 6.111, 0.0], [-9.166, -6.111, 0.0], [0.0, 0.0, 28.812]], "elements": ["C", "C", "C", "C", "C", "C", "C", "C", "C", "C", "Ti", "Ti", "Ti", "Ti", "Ti", "Ti", "Ti", "Ti", "Ti", "Ti", "C", "C", "C", "C", "C", "C", "C", "C", "C", "C", "Ti", "Ti", "Ti", "Ti", "Ti", "Ti", "Ti", "Ti", "Ti", "Ti", "C", "C", "C", "C", "C", "C", "C", "C", "C", "C", "Ti", "Ti", "Ti", "Ti", "Ti", "Ti", "Ti", "Ti", "Ti", "Ti", "C", "C", "C", "C", "C", "C", "C", "C", "C", "C", "Ti", "Ti", "Ti", "Ti", "Ti", "Ti", "Ti", "Ti", "Ti", "Ti", "Cd", "Cd", "Cd", "Cd", "Cd", "Cd", "Cd", "Cd", "Cd", "Cd", "Cd", "Cd", "Cd", "Cd", "Cd", "Cd", "Cd", "Cd", "Cd", "Cd", "Cd", "Cd", "Cd", "Cd", "Cd", "Cd", "Cd", "Cd", "Cd", "Cd", "Cd", "Cd", "Cd", "Cd", "Cd", "Cd", "Cd", "Cd", "Cd", "Cd", "Cd", "Cd", "Cd", "Cd", "Cd", "Cd", "Cd", "Cd"], "positions_angstrom": [[-10.693, 1.527, 5.5], [-7.638, -1.529, 5.5], [-7.638, 1.527, 5.5], [-7.638, 4.582, 5.5], [-4.583, -1.529, 5.5], [-4.583, 1.527, 5.5], [-4.583, 4.582, 5.5], [-1.527, 1.527, 5.5], [-10.693, -1.529, 5.5], [-7.638, -4.584, 5.5], [-12.221, -0.0, 5.599], [-9.166, -3.056, 5.599], [-9.166, -0.0, 5.599], [-9.166, 3.055, 5.599], [-6.11, -3.056, 5.599], [-6.11, -0.0, 5.599], [-6.11, 3.055, 5.599], [-3.055, -0.0, 5.599], [-3.055, 3.055, 5.599], [-6.11, 6.11, 5.599], [-12.221, -0.0, 7.687], [-9.166, -3.055, 7.687], [-9.166, 0.0, 7.687], [-9.166, 3.055, 7.687], [-6.111, -3.055, 7.687], [-6.111, -0.0, 7.687], [-6.111, 3.055, 7.687], [-3.055, -0.0, 7.687], [-3.055, 3.055, 7.687], [0.0, 0.0, 7.687], [-10.694, 1.528, 7.687], [-7.638, -1.528, 7.687], [-7.638, 1.528, 7.687], [-7.638, 4.583, 7.687], [-4.583, -1.528, 7.687], [-4.583, 1.528, 7.687], [-4.583, 4.583, 7.687], [-1.528, 1.528, 7.687], [-10.694, -1.528, 7.687], [-7.638, -4.583, 7.687], [-10.692, 1.524, 9.852], [-7.638, -1.528, 9.863], [-7.636, 1.524, 9.855], [-7.635, 4.582, 9.854], [-4.582, -1.527, 9.868], [-4.58, 1.524, 9.871], [-4.58, 4.584, 9.857], [-1.524, 1.525, 9.859], [-10.694, -1.531, 9.855], [-7.635, -4.581, 9.853], [-12.22, 0.003, 9.828], [-9.166, -3.052, 9.83], [-9.17, -0.007, 9.832], [-9.169, 3.055, 9.829], [-6.112, -3.052, 9.828], [-6.109, 0.001, 9.839], [-6.102, 3.06, 9.832], [-3.054, 0.002, 9.837], [-3.051, 3.058, 9.83], [0.01, 0.011, 9.833], [-12.216, 0.007, 12.049], [-9.166, -3.051, 12.047], [-9.173, -0.002, 12.036], [-9.164, 3.05, 12.012], [-6.104, -3.049, 12.039], [-6.114, 0.008, 12.044], [-6.112, 3.064, 12.026], [-3.046, -0.004, 12.046], [-12.22, -3.056, 12.047], [-9.154, -6.101, 12.03], [-10.704, 1.521, 11.918], [-7.648, -1.54, 11.945], [-7.643, 1.528, 11.911], [-7.628, 4.586, 11.908], [-4.594, -1.539, 11.951], [-4.563, 1.54, 11.954], [-13.729, -1.516, 11.93], [-10.681, -4.569, 11.933], [-10.706, -1.542, 11.935], [-7.618, -4.556, 11.93], [-15.525, 5.963, 14.434], [-12.479, 6.283, 14.336], [-10.304, 7.882, 15.629], [-16.606, 2.714, 14.725], [-13.859, 3.552, 14.95], [-11.042, 4.281, 15.674], [-8.856, 5.883, 14.361], [-15.019, 0.239, 14.381], [-12.045, 1.375, 14.654], [-9.097, 2.848, 14.311], [-12.295, 9.427, 14.346], [-18.699, 4.624, 14.765], [-17.328, 4.102, 17.523], [-14.511, 5.143, 17.722], [-11.713, 6.157, 17.91], [-8.813, 7.028, 17.953], [-15.302, 2.044, 17.529], [-12.495, 2.986, 17.884], [-9.308, 3.93, 18.008], [-6.912, 5.102, 16.814], [-13.267, 0.024, 17.522], [-16.501, 7.178, 17.369], [-13.678, 7.978, 16.677], [-11.08, 9.344, 17.991], [-16.089, 5.466, 20.526], [-13.289, 6.485, 20.526], [-10.488, 7.503, 20.526], [-16.853, 2.411, 20.526], [-14.052, 3.429, 20.526], [-11.252, 4.448, 20.526], [-8.451, 5.466, 20.526], [-14.816, 0.374, 20.526], [-12.016, 1.392, 20.526], [-9.215, 2.411, 20.526], [-12.525, 9.54, 20.526], [-18.89, 4.448, 20.526], [-17.278, 4.108, 23.312], [-14.477, 5.127, 23.312], [-11.676, 6.145, 23.312], [-8.875, 7.164, 23.312], [-15.241, 2.072, 23.312], [-12.44, 3.09, 23.312], [-9.639, 4.108, 23.312], [-6.838, 5.127, 23.312], [-13.204, 0.035, 23.312], [-16.514, 7.164, 23.312], [-13.713, 8.182, 23.312], [-10.912, 9.2, 23.312]]}, "structure_relaxed_by_DFT": {"cell_angstrom": [[-6.111, 6.111, 0.0], [-9.166, -6.111, 0.0], [0.0, 0.0, 28.812]], "elements": ["C", "C", "C", "C", "C", "C", "C", "C", "C", "C", "Ti", "Ti", "Ti", "Ti", "Ti", "Ti", "Ti", "Ti", "Ti", "Ti", "C", "C", "C", "C", "C", "C", "C", "C", "C", "C", "Ti", "Ti", "Ti", "Ti", "Ti", "Ti", "Ti", "Ti", "Ti", "Ti", "C", "C", "C", "C", "C", "C", "C", "C", "C", "C", "Ti", "Ti", "Ti", "Ti", "Ti", "Ti", "Ti", "Ti", "Ti", "Ti", "C", "C", "C", "C", "C", "C", "C", "C", "C", "C", "Ti", "Ti", "Ti", "Ti", "Ti", "Ti", "Ti", "Ti", "Ti", "Ti", "Cd", "Cd", "Cd", "Cd", "Cd", "Cd", "Cd", "Cd", "Cd", "Cd", "Cd", "Cd", "Cd", "Cd", "Cd", "Cd", "Cd", "Cd", "Cd", "Cd", "Cd", "Cd", "Cd", "Cd", "Cd", "Cd", "Cd", "Cd", "Cd", "Cd", "Cd", "Cd", "Cd", "Cd", "Cd", "Cd", "Cd", "Cd", "Cd", "Cd", "Cd", "Cd", "Cd", "Cd", "Cd", "Cd", "Cd", "Cd"], "positions_angstrom": [[-10.693, 1.527, 5.5], [-7.638, -1.529, 5.5], [-7.638, 1.527, 5.5], [-7.638, 4.582, 5.5], [-4.583, -1.529, 5.5], [-4.583, 1.527, 5.5], [-4.583, 4.582, 5.5], [-1.527, 1.527, 5.5], [-10.693, -1.529, 5.5], [-7.638, -4.584, 5.5], [-12.221, -0.0, 5.599], [-9.166, -3.056, 5.599], [-9.166, -0.0, 5.599], [-9.166, 3.055, 5.599], [-6.11, -3.056, 5.599], [-6.11, -0.0, 5.599], [-6.11, 3.055, 5.599], [-3.055, -0.0, 5.599], [-3.055, 3.055, 5.599], [-6.11, 6.11, 5.599], [-12.221, 0.0, 7.687], [-9.166, -3.055, 7.687], [-9.166, 0.0, 7.687], [-9.166, 3.055, 7.687], [-6.111, -3.055, 7.687], [-6.111, 0.0, 7.687], [-6.111, 3.055, 7.687], [-3.055, 0.0, 7.687], [-3.055, 3.055, 7.687], [0.0, 0.0, 7.687], [-10.694, 1.528, 7.687], [-7.638, -1.528, 7.687], [-7.638, 1.528, 7.687], [-7.638, 4.583, 7.687], [-4.583, -1.528, 7.687], [-4.583, 1.528, 7.687], [-4.583, 4.583, 7.687], [-1.528, 1.528, 7.687], [-10.694, -1.528, 7.687], [-7.638, -4.583, 7.687], [-10.695, 1.526, 9.846], [-7.64, -1.525, 9.857], [-7.638, 1.527, 9.852], [-7.638, 4.586, 9.853], [-4.585, -1.524, 9.868], [-4.582, 1.527, 9.869], [-4.581, 4.588, 9.852], [-1.526, 1.528, 9.854], [-10.696, -1.529, 9.851], [-7.637, -4.579, 9.849], [-12.222, 0.002, 9.816], [-9.167, -3.052, 9.82], [-9.17, -0.008, 9.821], [-9.172, 3.057, 9.818], [-6.114, -3.051, 9.821], [-6.11, -0.0, 9.83], [-6.103, 3.059, 9.821], [-3.058, 0.003, 9.828], [-3.053, 3.057, 9.822], [0.006, 0.01, 9.822], [-12.218, 0.007, 12.045], [-9.168, -3.05, 12.044], [-9.179, -0.006, 12.034], [-9.17, 3.047, 12.013], [-6.11, -3.052, 12.041], [-6.116, 0.008, 12.055], [-6.109, 3.069, 12.027], [-3.049, -0.002, 12.054], [-12.22, -3.053, 12.044], [-9.152, -6.095, 12.037], [-10.7, 1.519, 11.911], [-7.652, -1.532, 11.94], [-7.647, 1.534, 11.901], [-7.632, 4.584, 11.902], [-4.594, -1.538, 11.951], [-4.57, 1.541, 11.951], [-13.739, -1.513, 11.925], [-10.684, -4.576, 11.93], [-10.71, -1.544, 11.933], [-7.623, -4.555, 11.929], [-15.576, 5.924, 14.417], [-12.571, 6.338, 14.351], [-10.349, 7.852, 15.581], [-16.668, 2.681, 14.75], [-13.909, 3.553, 14.966], [-11.079, 4.306, 15.595], [-8.792, 5.865, 14.378], [-14.966, 0.283, 14.413], [-12.018, 1.412, 14.634], [-9.104, 2.799, 14.33], [-12.316, 9.477, 14.351], [-18.712, 4.631, 14.788], [-17.332, 4.046, 17.562], [-14.502, 5.106, 17.764], [-11.706, 6.124, 17.874], [-8.819, 7.054, 17.918], [-15.269, 2.031, 17.538], [-12.447, 2.967, 17.828], [-9.439, 3.962, 17.968], [-6.911, 5.08, 16.912], [-13.251, -0.0, 17.552], [-16.5, 7.108, 17.332], [-13.684, 8.04, 16.814], [-11.052, 9.289, 17.973], [-16.088, 5.462, 20.499], [-13.287, 6.48, 20.499], [-10.487, 7.498, 20.499], [-16.852, 2.406, 20.499], [-14.051, 3.425, 20.499], [-11.25, 4.443, 20.499], [-8.45, 5.462, 20.499], [-14.815, 0.37, 20.499], [-12.014, 1.388, 20.499], [-9.214, 2.406, 20.499], [-12.523, 9.535, 20.499], [-18.889, 4.443, 20.499], [-17.276, 4.104, 23.285], [-14.475, 5.122, 23.285], [-11.675, 6.141, 23.285], [-8.874, 7.159, 23.285], [-15.239, 2.067, 23.285], [-12.438, 3.085, 23.285], [-9.638, 4.104, 23.285], [-6.837, 5.122, 23.285], [-13.202, 0.03, 23.285], [-16.512, 7.159, 23.285], [-13.712, 8.178, 23.285], [-10.911, 9.196, 23.285]]}, "work_of_adhesion_is_capped": "The calculated work to part is larger than the metal's own work of cohesion, so the work of adhesion is the latter. The work to part is the interface's, and a margin of under about 0.1 J/m² doesn't settle which would break first.", "run_times": ["search of a film's placings with PET-MAD (128 atoms): 148 s on 16 vCPUs (AMD EPYC).", "r²SCAN+rVV10 relaxation of a slab, 5 runs (48 to 128 atoms): 57 to 552 s each on 16 vCPUs (AMD EPYC, Intel Xeon)."]}